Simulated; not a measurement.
{"formula": "Na2Se", "space_group": "Fm-3m", "property": "point defect", "of": {"defect": "Cl on Se's site"}, "method": {"name": "r²SCAN+rVV10 supercell at one k-point, searched from several starting structures in PBEsol, corrected for its size, and set against HSE06's band edges", "program": "VASP 6.6.1, with our DFT code for the band edges and the permittivity, and pydefect 0.10.1 for the correction"}, "notes": ["Charges from +1 to −1 were calculated, in a supercell of 48 atoms whose images lie 11.7 Å apart. There, at one mean-value k-point, away from Γ, VASP relaxed nine defect structures with PBEsol, and then, with r²SCAN+rVV10, the best at each charge that the defect held. A relaxation stops, often at its first step in the second functional, once it is predicted to gain under 4 meV more in the first or 8 meV in the second, and that gain is counted. One that runs out of steps may have up to 50 meV left. The size correction (after Kumagai and Oba) uses a static permittivity of 6.3.", "The remaining notes are on the crystal's structure and ground state.", "The gap in r²SCAN+rVV10 is typically 20 to 30% too narrow, by our tests."], "caution": "Some of these results are doubtful; see the notes after them.", "structure": {"cell": {"a": 6.751}, "sites": [["Na", "8c", 0.25, 0.25, 0.25], ["Se", "4a", 0, 0, 0]], "relaxed_in": "r²SCAN+rVV10", "starting_structure": "a measured one from the Crystallography Open Database"}, "values": {"host_band_gap_eV": 3.04, "stable_charges": [1, 0], "transition_levels": [{"charges": "+1/0", "above_valence_band_eV": 2.96, "below_conduction_band_eV": 0.09, "kind": "shallow donor"}], "formation_energy_with_fermi_level_at_valence_band_top_eV": {"+1": -2.02, "0": 0.93}, "formation_energy_with_fermi_level_in_mid_gap_eV": -0.5, "growth_for_these_energies": {"favours_the_defect": "most", "chemical_potentials_from_elements_at_0_K_eV": {"Cl": -4.29, "Se": -3.76}, "in_equilibrium_with": ["elemental Na", "solid NaCl from the Materials Project"]}}, "ground_state": {"method": "r²SCAN+rVV10", "program": "our DFT code", "energy_above_hull_meV_per_atom": 0, "magnetic_order": "none"}, "notes_on_the_results": {"notes": ["Aligned by the mean electrostatic potential, HSE06's valence-band top lies 0.33 eV below r²SCAN+rVV10's, and its conduction-band bottom 0.06 eV above r²SCAN+rVV10's, whose gap is 2.65 eV with the supercell's settings. Unless it is said below, a deep level stays put while those edges move, so its depth changes by that edge's shift.", "The level (+1/0) is shallow: no deeper state of its electron was found by a search that began in PBEsol, and a hydrogen-like model with a calculated band mass of 0.26 free-electron masses binds it by roughly 0.089 eV.", "At a charge of +1, it has 8 Na at 3.01 to 3.08 Å, where Se had 8 Na at 2.92 Å.", "At a charge of −1 the extra electrons spread widely from each of the search's usual starting structures that settled in PBEsol, whose conduction band lies too low. So three distorted starting structures were relaxed again at a k-point where that band lies 1.03 eV higher. None gave a settled structure with those electrons localised in the gap. A DX centre isn't ruled out.", "Cl₂ is taken as no richer than at 1000 K and 1 bar, and all else is at 0 K. With the Fermi level less than 2.02 eV above the valence-band top its energy is below zero, so it would form until it had pushed the Fermi level back.", "Only the nearest neighbours are listed, so longer bonds may be left out. HSE06 often makes so wide a gap too narrow, by a few tenths of an eV or, in the widest, by over 2 eV, so levels may lie further from one edge or both than is given, and one just inside the true gap may be missed. The edges' error also passes into the formation energies of charged states, and of those with a shallow or localised carrier.", "The remaining notes are on the crystal's structure and ground state.", "Learned potentials relaxed some other structures of this formula and put them higher, and DFT didn't calculate them, so one may still be lower."], "on_the_method": {"known_error": "Twenty donors' levels were 0.15 eV from measured ones on average, but the seven deeper than 0.1 eV were 0.4 off and the worst 1.4; formation energies were 0.5 eV off for Schottky and Frenkel pairs, nearly all in halides, and a like calculation of neutral oxygen vacancies was 0.8 eV off."}}, "run_times": {"this_property": ["Our DFT code, r²SCAN single point, 2 runs (3 atoms): 4 s (5×5×5 k-mesh) and 5 s (8×8×8 k-mesh) on 4 vCPUs (AMD EPYC).", "Our DFT code, r²SCAN single point with band energies, 2 runs (3 atoms, 5×5×5 k-mesh): 5 s (bands at 9 k-points) and 6 s (bands at 47 k-points) on 4 vCPUs (AMD EPYC).", "Our DFT code, HSE06 single point with band energies (3 atoms, 5×5×5 k-mesh, bands at 1 k-point): 8 s on 16 vCPUs (AMD EPYC).", "Our DFT code, r²SCAN single point with band energies (3 atoms, 6×6×6 k-mesh, bands at 4 k-points): 6 s on 4 vCPUs (AMD EPYC).", "Our DFT code, r²SCAN DFPT Γ-point phonons, permittivity and Born charges with their ground state (3 atoms, 6×6×6 k-mesh, further k-points of its own for the field's response): 21 s on 4 vCPUs (AMD EPYC).", "pydefect, finite-size charge corrections, 8 runs: 2 s each on 4 vCPUs (AMD EPYC), summing to 16 s.", "Its runs, timed or not, include those on the perfect crystal, and any on an element, but not those behind its hull of competing phases."]}}